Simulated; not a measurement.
{"formula": "KNbO3", "space_group": "Pm-3m", "property": "relaxed structure and ground state", "method": {"name": "r²SCANh", "program": "dft", "in_general": "The crystal is relaxed with density functional theory in a plane-wave PAW code, using r²SCANh, a hybrid of r²SCAN with a tenth of exact exchange, with spin. DFT starts from a learned potential's guess (PET-MAD or PET-OMat) where that lies near the starting structure, and from the starting structure too where the guess goes far. A few collinear magnetic orders are tried wherever a moment survives, and the relaxation keeps the starting symmetry unless such an order lowers it. All this is at 0 K, for perfectly ordered crystals, without zero-point energy, spin–orbit coupling, a Hubbard U or long-range dispersion forces. Here r²SCAN relaxes each crystal first and searches its magnetic orders. r²SCANh then relaxes it again on a coarser k-mesh, and its energy is corrected to the usual mesh by the change that r²SCAN shows between the two. That leaves an error of about 2 meV per atom in an insulator, and up to 20 in a metal. Where both functionals give a crystal no moments and a gap of over 0.15 eV, and r²SCAN shows that the coarser mesh displaces its structure, that is corrected in the same way."}, "values": {"volume_Å3_per_atom": 12.64, "density_g_per_cm3": 4.73, "formation_energy_eV_per_atom": -2.772, "band_gap_eV": 2.72, "least_direct_gap_eV": 3.41, "magnetic_order": "none"}, "structure": {"cell": {"a": 3.984}, "sites": [["K", "1a", 0, 0, 0], ["Nb", "1b", 0.5, 0.5, 0.5], ["O", "3c", 0, 0.5, 0.5]], "relaxed_in": "r²SCANh", "starting_structure": "a calculated one from the Materials Project", "before_relaxation": {"space_group": "Pm-3m", "cell": {"a": 4.09}, "sites": [["K", "1a", 0, 0, 0], ["Nb", "1b", 0.5, 0.5, 0.5], ["O", "3c", 0, 0.5, 0.5]]}}, "measured": ["Measured at an unlisted temperature, in space group Amm2: a = 3.971 Å, b = 5.697 Å and c = 5.720 Å (Katz and Megaw, Acta Crystallographica, 1967; COD 2310011). The relaxed volume is 2.3% smaller. The relaxed crystal is more symmetric than the measured one: its cell's shape differs by strains of up to 1.1%, and its atoms are displaced by up to 0.12 Å."], "notes_on_the_results": {"notes": ["Relaxed KNbO₃: space group Pm-3m, 5 atoms in the primitive cell, 12.64 Å³ per atom, 4.73 g/cm³", "Neighbours: K has 12 O at 2.82 Å [KO₁₂ cuboctahedron]. Nb has 6 O at 1.99 Å [NbO₆ octahedron]. O has 2 Nb at 1.99 Å (180° apart) and 4 K at 2.82 Å. The shortest K–Nb distance is 3.45 Å, K–K 3.98 Å and Nb–Nb 3.98 Å.", "Formation energy: −2.772 eV per atom, from bcc K (space group Im-3m), bcc Nb (space group Im-3m) and O₂ molecules.", "Magnetism: no moments.", "r²SCAN had relaxed the crystal to 12.76 Å³ per atom.", "Band gap (r²SCANh): 2.72 eV, indirect, from R to Γ. The least direct gap is 3.41 eV, at Γ. On this structure r²SCAN's gap is 1.97 eV, and its least direct gap is 2.65 eV."]}, "run_times": {"this_calculation": ["The learned potential PET-MAD, first guess at the structure, which DFT may not use (5 atoms): 11 s on 4 vCPUs (AMD EPYC).", "r²SCAN single point, 4 runs (5 atoms): from 2 s (686 k-points) to 3 s (128 k-points, spin-polarised) on 4 vCPUs, summing to 9 s.", "r²SCAN relaxation (5 atoms, 128 k-points, 4 steps): 3 s on 4 vCPUs (AMD EPYC).", "r²SCANh relaxation (5 atoms, 5×5×5 k-mesh, 4 steps): 13 s on 16 vCPUs (AMD EPYC).", "r²SCAN single point with band energies, 2 runs (5 atoms, 128 k-points): 2 s (bands at 44 k-points) and 2 s (bands at 4 k-points) on 4 vCPUs (AMD EPYC).", "r²SCANh single point (5 atoms, 128 k-points): 3 s on 16 vCPUs (AMD EPYC).", "Together these used 6.1 vCPU-minutes."]}}